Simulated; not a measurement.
{"capacitor": "A film of wurtzite AlN (0001), 8 cation planes thick, at the polar bulk's lattice, between Ti-ended TiN(111) electrodes, with 1/3 N added for each outermost cation at the top face", "model": "It's a periodic stack at 0 K, which starts as one domain with abrupt, coherent interfaces, though the search may move their outermost anions. One slab of the electrode joins the film's top to the next image's bottom, which shorts the capacitor. The cell's area is 25.0 Å², each plane has 3 of the film's cations, and the electrodes are strained onto it. Unless a change is named, the film starts stoichiometric, in whole bilayers. Polarisation is counted from the flat, layered form's, so it points to the metal-polar face.", "method": "Plane-wave PAW DFT in VASP 6.6.1 at 520 eV, with 6 irreducible k-points, Gaussian smearing of 0.15 eV and no spin. For each face the learned potential PET-MAD proposed structures, from a basin-hopping search of the registry and the outermost atoms' places, at one orientation of the electrode. Where it found several low ones, they were ranked by three DFT steps each, in a film of 6 cation planes whose middle was held as in the bulk. The whole stack's atoms and its third cell vector were then relaxed in r²SCAN+rVV10, with PET-MAD proposing the steps. Every other method is a single point on that structure. A barrier is the distance from the Fermi level to the film's band edge, extrapolated to its outermost cations along the straight line of the electrostatic potential at its middle's atoms, whose slope is the field. In a polar (001) fluorite that line is fitted with a tail from each face, which falls to 31% a plane, so its field is the one that the middle would have without the faces' distortions. r²SCAN+rVV10's edges are those of a crystal that repeats the film's middle, on a Γ-centred mesh and without spin–orbit coupling. Each other method's edges are those, moved by its difference from r²SCAN+rVV10 in the bulk. r²SCAN+rVV10, PBEsol, LDA and RPBE, whose gaps are too small, are each self-consistent in the whole stack, as is TASK, whose gap is wider. The values with HSE06's edges keep r²SCAN+rVV10's potential and Fermi level in the stack. The polarisation is the Berry phase of the crystal that repeats the middle, and the displacement field adds the electrons' response to the film's field, by PBEsol's optical permittivity. A layer's offset is null where it lacks a fifth or more of the bulk's anions. A contact is a pair within 1.2 times the sum of its covalent radii, and isn't a bond where anions lie between two metals.", "known_errors": "These ideal interfaces miss our marks against measured ones, which are rough, oxidised and full of defects. Our 52 barriers with HSE06's edges are a mean of 0.6 eV (28%) off, counting three that we couldn't calculate as wholly wrong, and their changes between electrodes 0.47 eV (94%), with 71% of signs right. In GaN the Fermi level always came out too near the valence band, by up to 1.2 eV. In our own tests, HSE06 in the whole stack differed from its edges alone by a mean of 0.15 eV, and by up to 0.7 (25%). An electrode twice as thick moved two stacks' barriers by up to 0.07 eV (3%), and Quantum ESPRESSO matched VASP's PBEsol barriers to a mean of 0.01 eV (under 1%). The barriers' changes on switching also miss our mark. Eight are a mean of 0.7 eV (130%) from measured ones, which is worse than guessing no change. SrRuO₃'s screening length on BaTiO₃ is 2.1 and 3.4 times two measured ones. An electrode twice as thick moved two stacks' changes by 0.05 eV (14 and 10%). The four built-in voltages that we checked against measurements were a mean of 1.3 V (about 190%) off, and two had the wrong sign. These energies have no measured values to be checked against. Faces of nearly the same energy can have very different barriers, and the search can miss a lower one. Between HfO₂, Hf₀.₅Zr₀.₅O₂ and ZrO₂ on one electrode, beyond the usual shift between those films, 30% of the barriers differed by over 0.25 eV (14% of their mean), and the worst by 2.5 eV, which can reverse the change on switching. So such a difference may come from the face that was found, and not from the film or electrode.", "numerical_checks": {"polarised_upwards": "The relaxation took 4 DFT points, and left a largest force of 0.026 eV/Å. A single point with spin kept some moments, but changed the energy by under 0.005 eV a cell, which is too little to tell whether the stack is magnetic. A finer k-mesh moves PBEsol's barriers by up to 0.010 eV (0.2% of its gap), and the voltage across the film from 0.799 to 0.812 V (by 2%).", "polarised_downwards": "The relaxation took 5 DFT points, and left a largest force of 0.025 eV/Å. A single point with spin ended with no moment over 0.05 µB. A finer k-mesh moves PBEsol's barriers by up to 0.015 eV (0.4% of its gap), and the voltage across the film from 0.447 to 0.439 V (by 2%)."}, "doubts": ["In the capacitor that it's compared with, spin moves r²SCAN+rVV10's barriers by up to 0.138 eV (2.8% of its gap), and the voltage across the film from 0.364 to 0.239 V (by 35%)."], "the_film's_bulk": {"lattice": "stress-free", "atoms_in_its_cell": 4, "that_cell's_r²SCAN+rVV10_edges_A": [3.101, 3.101, 4.968], "angles_deg": [90.0, 90.0, 120.0], "gaps_eV": {"r²SCAN+rVV10": 4.93, "PBEsol": 4.22, "LDA": 4.32, "RPBE": 4.34, "TASK": 6.01, "HSE06": 5.67}, "the_polar_phase's_r²SCAN+rVV10_polarisation_across_the_film_uC_per_cm2": 135.2, "its_PBEsol_optical_permittivity": 4.7}, "the_electrodes": {"crystal": "rock-salt TiN", "face": "Ti-ended TiN(111)", "r²SCAN+rVV10_bulk_a_b_c_A": [4.222, 4.222, 4.222], "principal_strains_to_fit_the_film_percent": [3.9, 3.9], "atomic_planes": 7, "atoms_in_its_first_plane": {"Ti": 3}}, "on_switching": {"about": "Each polarity has its own lowest interfaces, so these include any change in their bonding or registry, which a real electrode may not follow. The effective screening length is ε₀ times the barrier's change over the displacement field's, and is negative where that bonding outweighs the imperfect screening.", "the_bottom_electrode": {"electron_barrier_with_the_polarisation_pointing_away_less_towards_it_eV": {"r²SCAN+rVV10": -0.39, "PBEsol": -0.29, "LDA": -0.26, "RPBE": -0.33, "TASK": -0.55, "the_methods_agree_in_sign": "yes", "PBEsol_on_a_finer_k-mesh": -0.28}, "r²SCAN+rVV10_effective_screening_length_A": -0.013}, "the_top_electrode": {"electron_barrier_with_the_polarisation_pointing_away_less_towards_it_eV": {"r²SCAN+rVV10": -0.04, "PBEsol": -0.07, "LDA": -0.05, "RPBE": -0.08, "TASK": -0.03, "the_methods_agree_in_sign": "too close to tell", "PBEsol_on_a_finer_k-mesh": -0.09}, "r²SCAN+rVV10_effective_screening_length_A": -0.001}, "built-in_voltage_as_the_top's_electron_barrier_less_the_bottom's_interpolated_to_no_displacement_field_V": {"r²SCAN+rVV10": 0.68, "PBEsol": 0.62, "LDA": 0.62, "RPBE": 0.62, "TASK": 0.72, "the_methods_agree_in_sign": "yes"}, "mean_of_the_two_electron_barriers_upwards_less_downwards_eV": {"r²SCAN+rVV10": -0.18, "PBEsol": -0.11, "LDA": -0.11, "RPBE": -0.13, "TASK": -0.26, "the_methods_agree_in_sign": "yes"}, "energy_polarised_upwards_less_downwards_J_per_m2": {"r²SCAN+rVV10": -1.59, "PBEsol": -1.68, "LDA": -1.71, "RPBE": -1.78, "the_methods_agree_in_sign": "yes", "PBEsol_on_a_finer_k-mesh": -1.67}, "r²SCAN+rVV10_voltage_on_the_top_electrode_that_would_make_both_equally_stable_to_first_order_V": 0.58}, "what_the_change_does": {"about": "These are against the same capacitor with no change. The changed face was searched afresh, so they include any change in its reconstruction or registry, which can outweigh a small change's own effect. The N comes from N₂ at 0 K, with no zero-point energy or correction of the molecule's binding.", "without_the_change": "It stays polar, with 101% of the bulk's polarisation across its middle.", "polarised_upwards": {"outcome": "It stays polar, with 102% of the bulk's polarisation across its middle.", "shift_of_the_top's_electron_barrier_eV": {"r²SCAN+rVV10": 0.52, "PBEsol": 0.51, "LDA": 0.52, "RPBE": 0.5, "TASK": 0.48, "the_methods_agree_in_sign": "yes"}, "energy_of_the_change_eV_for_each_atom_added": {"r²SCAN+rVV10": -2.19, "PBEsol": -1.87, "LDA": -2.23, "RPBE": -1.47, "the_methods_agree_in_sign": "yes", "PBEsol_on_a_finer_k-mesh": -1.86, "r²SCAN+rVV10_with_spin": -2.18}}, "polarised_downwards": {"outcome": "It stays polar, with 99% of the bulk's polarisation across its middle.", "shift_of_the_top's_electron_barrier_eV": {"r²SCAN+rVV10": 0.84, "PBEsol": 0.71, "LDA": 0.71, "RPBE": 0.73, "TASK": 0.97, "the_methods_agree_in_sign": "yes"}, "energy_of_the_change_eV_for_each_atom_added": {"r²SCAN+rVV10": 0.29, "PBEsol": 0.75, "LDA": 0.44, "RPBE": 1.3, "the_methods_agree_in_sign": "yes", "PBEsol_on_a_finer_k-mesh": 0.74, "r²SCAN+rVV10_with_spin": 0.31}}}, "polarised_upwards": {"outcome": "It stays polar, with 102% of the bulk's polarisation across its middle.", "between_the_outermost_cation_planes_A": 17.44, "barriers_at_the_bottom_and_top_eV": {"HSE06's edges on r²SCAN+rVV10's line-up": {"for_electrons": [2.2, 3.11], "for_holes": [3.49, 2.59]}, "r²SCAN+rVV10": {"for_electrons": [2.11, 3.01], "for_holes": [2.84, 1.94]}, "PBEsol": {"for_electrons": [1.81, 2.61], "for_holes": [2.44, 1.64]}, "LDA": {"for_electrons": [1.93, 2.71], "for_holes": [2.42, 1.64]}, "RPBE": {"for_electrons": [1.84, 2.68], "for_holes": [2.52, 1.69]}, "TASK": {"for_electrons": [2.73, 3.75], "for_holes": [3.31, 2.29]}, "PBEsol_on_a_finer_k-mesh": {"for_electrons": [1.81, 2.62], "for_holes": [2.44, 1.63]}}, "upward_field_in_the_film_MV_per_cm": {"r²SCAN+rVV10": 5.2, "PBEsol": 4.6, "LDA": 4.5, "RPBE": 4.8, "TASK": 5.8}, "r²SCAN+rVV10_in_the_middle": {"upward_polarisation_of_its_structure_at_no_field_uC_per_cm2": 137.7, "upward_displacement_field_uC_per_cm2": 139.8, "strain_across_the_film_percent": 0.2}, "r²SCAN+rVV10_cation_planes_from_the_bottom": {"height_A": [0.0, 2.49, 4.98, 7.47, 9.96, 12.45, 14.94, 17.44], "cations'_offset_above_their_layer's_anions_A": [0.59, 0.6, 0.6, 0.6, 0.6, 0.6, 0.6, 0.62], "that_offset_in_the_bulk_A": [0.59, 0.59, 0.59, 0.59, 0.59, 0.59, 0.59, 0.59], "states_at_the_Fermi_level_per_eV_and_cation": [0.018, 0.0011, 0.00016, 1.7e-05, 2.4e-05, 0.00022, 0.0011, 0.011], "cations'_mean_Bader_charge_e": [2.39, 2.4, 2.4, 2.4, 2.4, 2.4, 2.4, 1.86]}, "r²SCAN+rVV10_interfaces": {"bottom": {"outermost_cations_to_the_electrode's_first_plane_A": 2.62, "that_plane's_buckling_A": 0.0, "outermost_non-metals'_heights_beyond_those_cations_A": {"N": [0.59, 0.59, 0.59]}, "contacts_from_the_film_to_the_electrode": [{"pair": "N–Ti", "per_nm2": 12.0, "shortest_and_mean_A": [2.03, 2.03]}, {"pair": "Al–Ti", "per_nm2": 36.0, "shortest_and_mean_A": [3.17, 3.17]}], "Bader_charge_of_the_electrode's_nearer_half_e_per_nm2": 5.43, "outermost_non-metals'_mean_Bader_charges_e": {"N": -2.27}, "search": "PET-MAD relaxed 192 structures, and DFT tried 3. In J/m² over the chosen one they had 0.00, 0.07, 0.15 in r²SCAN+rVV10, roughly, and 0.00, 0.03, 0.15 on PET-MAD."}, "top": {"outermost_cations_to_the_electrode's_first_plane_A": 2.81, "that_plane's_buckling_A": 0.0, "outermost_non-metals'_heights_beyond_those_cations_A": {"N": [-0.62, -0.62, -0.62, 1.73]}, "contacts_from_the_film_to_the_electrode": [{"pair": "N–Ti", "per_nm2": 12.0, "shortest_and_mean_A": [1.98, 1.99]}, {"pair": "Al–Ti", "per_nm2": 36.0, "shortest_and_mean_A": [3.31, 3.33]}], "Bader_charge_of_the_electrode's_nearer_half_e_per_nm2": 6.9, "outermost_non-metals'_mean_Bader_charges_e": {"N": -2.26}, "search": "PET-MAD relaxed 192 structures, and DFT tried 2. In J/m² over the chosen one they had 0.03, 0.00 in r²SCAN+rVV10, roughly, and -0.03, 0.00 on PET-MAD."}}, "r²SCAN+rVV10_structure": {"formula": "N34Al24Ti12", "cell_A": [[0.0, 5.371, 0.0], [-4.651, 2.685, 0.0], [-0.001, -1.772, 29.824]], "atoms_x_y_z_A": "Ti -3.09 1.80 -4.88; Ti -0.01 1.80 -4.88; Ti -1.55 4.47 -4.87; N -1.55 2.69 -3.66; N -4.65 2.69 -3.65; N -3.10 5.38 -3.65; Ti -1.55 0.91 -2.62; Ti -0.01 3.59 -2.62; Ti -3.10 3.59 -2.62; N -1.55 0.90 -0.59; N -3.10 3.59 -0.59; N 0.00 3.59 -0.59; Al 0.00 0.01 0.00; Al -1.55 2.69 0.00; Al -3.10 5.38 0.00; N 0.00 0.01 1.89; N -1.55 2.69 1.89; N -3.10 5.38 1.89; Al -1.55 0.91 2.49; Al -3.10 3.59 2.49; Al 0.00 3.59 2.49; N -1.55 0.90 4.38; N -3.10 3.59 4.38; N 0.00 3.59 4.38; Al 0.00 0.01 4.98; Al -1.55 2.69 4.98; Al -3.10 5.38 4.98; N 0.00 0.01 6.87; N -1.55 2.69 6.87; N -3.10 5.38 6.87; Al -1.55 0.90 7.47; Al -3.10 3.59 7.47; Al 0.00 3.59 7.47; N -1.55 0.90 9.36; N -3.10 3.59 9.36; N 0.00 3.59 9.36; Al 0.00 0.01 9.96; Al -1.55 2.69 9.96; Al -3.10 5.38 9.96; N -0.01 0.01 11.85; N -1.55 2.69 11.85; N -3.10 5.38 11.85; Al 0.00 3.59 12.44; Al -3.10 3.59 12.45; Al -1.55 0.90 12.46; N -3.10 3.59 14.33; N 0.00 3.59 14.33; N -1.55 0.90 14.36; Al -4.64 2.68 14.94; Al -1.55 2.71 14.94; Al -3.12 5.37 14.94; N -4.64 2.68 16.82; N -1.55 2.71 16.82; N -3.12 5.37 16.82; Al -1.55 0.90 17.33; Al -3.10 3.59 17.50; Al 0.00 3.59 17.50; N -1.55 0.91 19.17; Ti -1.55 4.61 20.25; Ti -3.00 1.75 20.25; Ti -0.11 1.75 20.25; N -3.12 5.38 21.35; N -1.55 2.72 21.35; N -4.64 2.70 21.35; Ti 0.00 3.59 22.54; Ti -3.10 3.59 22.54; Ti -1.55 0.91 22.58; N -1.55 4.48 23.75; N -4.65 4.50 23.76; N -3.11 1.81 23.76"}}, "polarised_downwards": {"outcome": "It stays polar, with 99% of the bulk's polarisation across its middle.", "between_the_outermost_cation_planes_A": 17.45, "barriers_at_the_bottom_and_top_eV": {"HSE06's edges on r²SCAN+rVV10's line-up": {"for_electrons": [2.6, 3.07], "for_holes": [3.06, 2.59]}, "r²SCAN+rVV10": {"for_electrons": [2.5, 2.97], "for_holes": [2.41, 1.94]}, "PBEsol": {"for_electrons": [2.09, 2.54], "for_holes": [2.11, 1.67]}, "LDA": {"for_electrons": [2.19, 2.66], "for_holes": [2.12, 1.65]}, "RPBE": {"for_electrons": [2.18, 2.6], "for_holes": [2.15, 1.73]}, "TASK": {"for_electrons": [3.28, 3.71], "for_holes": [2.72, 2.28]}, "PBEsol_on_a_finer_k-mesh": {"for_electrons": [2.09, 2.53], "for_holes": [2.12, 1.68]}}, "upward_field_in_the_film_MV_per_cm": {"r²SCAN+rVV10": 2.7, "PBEsol": 2.6, "LDA": 2.7, "RPBE": 2.4, "TASK": 2.5}, "r²SCAN+rVV10_in_the_middle": {"upward_polarisation_of_its_structure_at_no_field_uC_per_cm2": -133.9, "upward_displacement_field_uC_per_cm2": -132.8, "strain_across_the_film_percent": -0.1}, "r²SCAN+rVV10_cation_planes_from_the_bottom": {"height_A": [0.0, 2.53, 5.01, 7.49, 9.97, 12.46, 14.94, 17.45], "cations'_offset_above_their_layer's_anions_A": [-0.62, -0.58, -0.58, -0.58, -0.58, -0.58, -0.59, -0.54], "that_offset_in_the_bulk_A": [-0.59, -0.59, -0.59, -0.59, -0.59, -0.59, -0.59, -0.59], "states_at_the_Fermi_level_per_eV_and_cation": [0.012, 0.0037, 0.00023, 2.8e-05, 1e-05, 7.9e-05, 0.00076, 0.011], "cations'_mean_Bader_charge_e": [1.47, 2.39, 2.4, 2.4, 2.4, 2.4, 2.39, 2.4]}, "r²SCAN+rVV10_interfaces": {"bottom": {"outermost_cations_to_the_electrode's_first_plane_A": 2.27, "that_plane's_buckling_A": 0.0, "outermost_non-metals'_heights_beyond_those_cations_A": {"N": [-0.62, -0.62, -0.62]}, "contacts_from_the_film_to_the_electrode": [{"pair": "Al–Ti", "per_nm2": 36.0, "shortest_and_mean_A": [2.89, 2.89]}], "the_film_is_reconstructed_here": "Its outermost cations lie up to 1.8 Å from the bulk's sites.", "Bader_charge_of_the_electrode's_nearer_half_e_per_nm2": 4.46, "outermost_non-metals'_mean_Bader_charges_e": {"N": -2.41}, "search": "PET-MAD relaxed 192 structures, and DFT tried 2. In J/m² over the chosen one they had 0.00, 0.13 in r²SCAN+rVV10, roughly, and 0.00, 0.27 on PET-MAD."}, "top": {"outermost_cations_to_the_electrode's_first_plane_A": 2.57, "that_plane's_buckling_A": 0.0, "outermost_non-metals'_heights_beyond_those_cations_A": {"N": [0.54, 0.54, 0.54, 2.13]}, "contacts_from_the_film_to_the_electrode": [{"pair": "N–Ti", "per_nm2": 24.0, "shortest_and_mean_A": [1.85, 1.94]}, {"pair": "Al–Ti", "per_nm2": 36.0, "shortest_and_mean_A": [3.02, 3.13]}], "Bader_charge_of_the_electrode's_nearer_half_e_per_nm2": 9.9, "outermost_non-metals'_mean_Bader_charges_e": {"N": -2.0}, "search": "PET-MAD relaxed 192 structures, and DFT tried 3. In J/m² over the chosen one they had 0.00, 0.00, 0.43 in r²SCAN+rVV10, roughly, and 0.00, 0.09, 0.31 on PET-MAD."}}, "r²SCAN+rVV10_structure": {"formula": "N34Al24Ti12", "cell_A": [[0.0, 5.371, 0.0], [-4.651, 2.685, 0.0], [0.0, -1.785, 29.413]], "atoms_x_y_z_A": "N 0.00 5.37 -5.77; N -3.10 5.37 -5.77; N -1.55 2.68 -5.77; Ti -3.10 3.58 -4.55; Ti -0.01 3.58 -4.55; Ti -1.55 6.26 -4.53; N -3.10 1.79 -3.38; N 0.00 1.79 -3.38; N -1.55 4.47 -3.37; Ti -3.10 5.37 -2.27; Ti -1.55 2.69 -2.27; Ti 0.00 0.00 -2.27; Al 0.00 3.58 0.00; Al -3.10 3.58 0.00; Al -1.55 6.26 0.00; N 0.00 5.37 0.62; N -3.10 5.37 0.62; N -1.55 2.68 0.62; Al 0.00 5.37 2.53; Al -3.10 5.37 2.53; Al -1.55 2.68 2.53; N -3.10 7.16 3.11; N -1.55 4.47 3.11; N 0.00 1.79 3.11; Al -3.10 7.16 5.01; Al -1.55 4.47 5.01; Al 0.00 1.79 5.01; N 0.00 5.37 5.59; N -3.10 5.37 5.59; N -1.55 2.68 5.59; Al 0.00 5.37 7.49; Al -3.10 5.37 7.49; Al -1.55 2.68 7.50; N -3.10 7.16 8.07; N -1.55 4.47 8.07; N -4.65 4.47 8.07; Al -3.10 7.16 9.97; Al -1.55 4.47 9.97; Al -4.65 4.47 9.97; N -1.55 2.68 10.55; N 0.00 5.37 10.56; N -3.10 5.37 10.56; Al -1.55 2.68 12.44; Al 0.00 5.37 12.46; Al -3.10 5.37 12.46; N -3.09 1.79 13.04; N -1.55 4.46 13.04; N -0.01 1.79 13.04; Al -3.08 1.79 14.94; Al -1.55 4.45 14.94; Al -0.02 1.79 14.94; N 0.00 5.37 15.49; N -3.10 5.37 15.49; N -1.55 2.68 15.60; Al 0.00 5.37 17.38; Al -3.10 5.37 17.38; Al -1.55 2.68 17.59; N -3.20 3.63 17.99; N -1.55 6.15 17.99; N -4.56 6.32 17.99; N -1.55 2.68 19.58; Ti -1.55 6.25 20.01; Ti -3.10 3.58 20.02; Ti -4.65 6.27 20.02; N -1.55 4.52 21.32; N -4.61 4.45 21.33; N -3.14 7.14 21.33; Ti -1.55 2.68 22.43; Ti -3.09 5.36 22.44; Ti -0.01 5.36 22.44"}}, "run_times": ["r²SCAN+rVV10 relaxation of the film's bulk crystal in VASP (4 atoms): 126 s on 32 vCPUs (AMD EPYC).", "r²SCAN+rVV10, PBEsol, LDA, RPBE, TASK band edges of the film's bulk crystal in VASP (4 atoms): 22 s on 32 vCPUs (AMD EPYC).", "HSE06 band edges of the film's bulk crystal in VASP (4 atoms): 49 s on 32 vCPUs (AMD EPYC).", "r²SCAN+rVV10 Berry phases and PBEsol optical permittivity of the film's bulk crystal in VASP (4 atoms): 206 s on 32 vCPUs (Intel Xeon).", "r²SCAN+rVV10 relaxation of an electrode's bulk crystal in VASP (8 atoms): 752 s on 16 vCPUs (AMD EPYC).", "r²SCAN+rVV10 relaxation and single points of a molecule in VASP (2 atoms): 178 s on 16 vCPUs (AMD EPYC).", "search for an interface's structure with the learned potential PET-MAD, 4 runs (45 to 46 atoms): 168 to 229 s each on 32 vCPUs (AMD EPYC).", "first relaxation of a capacitor with the learned potential PET-MAD, 12 runs (57 to 70 atoms): 12 to 15 s each on 8 vCPUs (AMD EPYC, Intel Xeon).", "r²SCAN+rVV10 relaxation of a capacitor in VASP, with steps from PET-MAD, 12 runs (57 to 70 atoms): 474 to 1,181 s each on 32 vCPUs (AMD EPYC, Intel Xeon).", "r²SCAN+rVV10 single point of a capacitor in VASP, with Bader charges by critic2, 3 runs (69 to 70 atoms): 299 to 394 s each on 32 vCPUs (AMD EPYC).", "PBEsol, LDA, RPBE single points of a capacitor in VASP, 3 runs (69 to 70 atoms): 243 to 280 s each on 32 vCPUs (Intel Xeon).", "PBEsol single point of a capacitor in VASP, 3 runs (69 to 70 atoms): 303 to 392 s each on 32 vCPUs (AMD EPYC, Intel Xeon).", "r²SCAN+rVV10 single point of a capacitor with spin in VASP, 3 runs (69 to 70 atoms): 629 to 1,004 s each on 32 vCPUs (AMD EPYC, Intel Xeon).", "TASK single point of a capacitor in VASP, 3 runs (69 to 70 atoms): 304 to 438 s each on 32 vCPUs (AMD EPYC).", "r²SCAN+rVV10 band edges and Berry phase of a crystal that repeats the film's middle in VASP, 3 runs (4 atoms): 46 to 55 s each on 32 vCPUs (AMD EPYC)."]}